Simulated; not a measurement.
{"film": "amorphous InGaZnO₄", "defect": "an oxygen vacancy", "method": "Plane-wave PAW DFT in VASP 6.6.1, with the potentials In_d, Ga_d_GW, Zn, O and H, at 450 eV, in a periodic amorphous cell of about 72 metal atoms, made self-consistent at the one k-point (¼, ¼, ¼). Each run begins with a rough one in PBEsol, which in a charged cell gives a BRMIX warning, as it starts from neutral atoms. Every run is a single point at a structure that r²SCAN relaxed in our DFT code, in a cell that a learned potential had quenched. A defect's structure is a minimum from a search about one site. It needn't be the lowest there, nor its charge the stable one. The cell has one defect for about 100 O, and a uniform background cancels any charge. Its O are matched to the perfect film's by the least movement, which also names any vacant site, and a distance from the defect is from the nearest of that site and its H. r²SCAN and LAK are meta-GGAs, and HSE06 is a screened hybrid. A quadrupole coupling, as NMR sees it, is C_Q = eQV_zz/h, where V_zz is the largest principal value in size of the electric field gradient at the nucleus, with the atoms at rest and no spin. η is that tensor's asymmetry, from 0 to 1, and near 1 the sign of C_Q means little. Q is 2.85783 for ²H, −25.58 for ¹⁷O, 772 for ¹¹⁵In, 107 for ⁷¹Ga and 122 for ⁶⁷Zn, in mb (Pyykkö, Mol. Phys. 116, 1328, 2018), the last good to 8%. The cores are frozen, so their polarisation is left out. The atoms described are any H, any hydroxyl's O, the nearest metal to any H on metal and, where electrons are trapped, the nearby metal or pair of metals whose spheres gain most s electrons in r²SCAN. Beside an H, those must also match the metals that hold the electrons in our DFT code. If that leaves no O or no metal, the most changed one is added, which is that within 4 Å whose 1s level the defect moves most, up or down. In, Ga and Zn count as bonded to O within 2.65, 2.35 and 2.5 Å, and to H within 2.45, 2.2 and 2.25, and H to O within 1.3.", "film's_making": "The film is modelled by 8 cubic, periodic and stoichiometric cells of 168 atoms, with no surface and no hydrogen of their own. A learned potential cooled each from a melt, at 10 K/ps from 1,900 to 700 K, at no pressure. r²SCAN relaxed the cells to zero pressure, though a cube keeps a shear stress of about 1 GPa, and aged them: it put a vacancy (neutral, and +2) or a proton at each O, or a hydride beside each metal atom, relaxed, undid that and relaxed again, and kept any form that was over 0.04 eV lower with no O–O or metal–metal bond. A wider search can still find lower ones. A sputtered or ALD film isn't made so, and its structure may differ.", "known_errors": "Against PySCF's r²SCAN with all electrons in 11 small molecules, the gradients at In, Ga and Zn were on average 10 to 12% too small with the usual potentials, and 2 to 4% with semicore ones, which free the next s and p shells. With either they were about 4% too small at O, and 3% too large at H. In four cells of amorphous InGaZnO₄, semicore potentials raised In's by 10%, Ga's by 9% and Zn's by 4%. No value here is corrected for that. In five defects' cells with the usual potentials, a cutoff of 600 eV or four k-points moved an element's in r²SCAN by under 1% on average. No larger cell was tried, and no second code has repeated a film.", "lab_check": "Against seven measured couplings of Zn, Ga and O in crystalline oxides and hydroxides, r²SCAN's median miss was 20%, which misses our bar of 15%, LAK's 20% and HSE06's 18%. r²SCAN's were 20 to 26% too small at three Ga, 43% at the one Zn, and up to 17% too large at three O. With semicore potentials, which we tried afterwards, its median miss was 18%. We found none at In or H, or in a film.", "series": "Quadrupole couplings: oxygen vacancies in amorphous InGaZnO₄", "cell": {"name": "cell 6, site 92, from a still later search", "atoms_with_no_defect": "In24 Ga24 Zn24 O96", "side_Å": 12.75, "film's_density_g/cm³": 5.84}, "charge": "+2", "metals_about_the_vacant_site_in_the_perfect_film": "In2Ga2", "atoms_within_4_Å_of_the_defect_or_described_below,_by_their_numbers_in_this_cell,_xyz_in_Å": "the vacant site: 0.00 0.00 0.00; O 127: 1.36 -0.13 -1.33; In 14: 1.70 1.32 0.13; Ga 29: -0.08 -0.86 -2.12; Ga 39: -1.46 1.73 -0.68; O 156: -1.44 0.40 -2.02; O 118: -2.02 -1.20 1.01; In 16: -0.43 -2.40 1.08; O 124: -1.90 1.51 1.12; O 93: 0.18 2.64 -0.71; O 113: -0.42 -2.43 -1.29; O 102: 1.58 -2.73 0.41; O 146: -0.46 0.22 3.18; Ga 37: -2.21 0.00 2.43; O 119: 3.32 -0.10 0.45; O 91: 1.76 2.26 1.96; In 3: 2.93 -1.61 -1.04", "nuclei": [{"nucleus": "¹⁷O of atom 118", "is": "the most changed O within 4 Å", "neighbours_(and_how_many_O_each_metal_has)": "Ga at 1.87 Å (5 O), In at 1.99 Å (5 O), In at 2.17 Å (6 O)", "from_the_defect_Å": 2.56, "in_the_perfect_film": "Ga at 1.86 Å (5 O), In at 2.02 Å (6 O), In at 2.11 Å (6 O)", "moved_from_there_Å": 0.32, "in_the_perfect_film_in_r²SCAN": {"C_Q_MHz": 5.87, "η": 0.46}, "C_Q_MHz": {"r²SCAN": 5.19, "LAK": 4.8, "HSE06": 5.47}, "η": {"r²SCAN": 0.85, "LAK": 0.88, "HSE06": 0.86}}, {"nucleus": "¹¹⁵In of atom 14", "is": "the most changed metal within 4 Å", "neighbours": "O at 2.06, 2.08, 2.11, 2.18 and 2.18 Å; nearest metal Zn at 3.24 Å", "from_the_defect_Å": 2.16, "in_the_perfect_film": "O at 2.09, 2.12, 2.13, 2.16, 2.23 and 2.34 Å; nearest metal Ga at 3.05 Å", "moved_from_there_Å": 0.1, "in_the_perfect_film_in_r²SCAN": {"C_Q_MHz": -182, "η": 0.56}, "C_Q_MHz": {"r²SCAN": 203, "LAK": 200, "HSE06": 217}, "η": {"r²SCAN": 0.87, "LAK": 0.89, "HSE06": 0.87}}], "other_atoms_within_4_Å": {"columns": "the atom (and its neighbours), its distance from the defect in Å, C_Q in MHz in the perfect film in r²SCAN, the same here in r²SCAN, LAK and HSE06, and η here in r²SCAN", "rows": ["O 127 (In2Ga, was In2GaZn) 1.91 -3.56 3.89 3.54 4.14 0.89", "Ga 29 (4 O, was 5 O) 2.29 13.8 11.2 11.2 11.6 0.40", "Ga 39 (4 O, was 5 O) 2.36 11.1 9.4 9.4 9.9 0.58", "O 156 (InGa2Zn) 2.51 2.13 -3.57 -3.41 -3.70 0.76", "In 16 (5 O, was 6 O) 2.66 -310 -317 -313 -338 0.76", "O 124 (InGa2) 2.67 -4.01 -4.75 -4.58 -4.86 0.63", "O 93 (In2GaZn) 2.74 1.91 1.28 1.22 1.35 0.69", "O 113 (In2Ga2) 2.78 -3.47 -3.33 -3.19 -3.44 0.64", "O 102 (In2GaZn) 3.18 1.52 2.17 2.00 2.30 0.22", "O 146 (InGaZn) 3.22 4.67 4.06 3.71 4.31 0.94", "Ga 37 (5 O) 3.29 13.0 15.1 15.3 15.7 0.33", "O 119 (In3Zn) 3.35 -1.97 -1.42 -1.38 -1.46 0.26", "O 91 (InGaZn) 3.47 3.96 -4.34 4.11 -4.56 0.98", "In 3 (6 O) 3.50 180 180 178 188 0.70"]}, "run_times": ["r²SCAN ground state, with core levels and field gradients, in VASP, 2 runs (167 to 168 atoms): 497 to 641 s each on 16 vCPUs (Intel Xeon).", "LAK ground state, with core levels and field gradients, in VASP (167 atoms): 734 s on 16 vCPUs (Intel Xeon).", "HSE06 ground state, with core levels and field gradients, in VASP (167 atoms): 2,819 s on 16 vCPUs (Intel Xeon)."]}